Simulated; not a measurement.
{"material": "amorphous As₃₁Ge₁₆Se₅₃", "nominal_atomic_percent": {"As": 31.0, "Ge": 16.0, "Se": 53.0}, "how_its_cells_were_made": "A learned potential (a NEP) cooled 6 melts of about 100 atoms (starting temperature 1200 K) at 0.7 K/ps, under 0.3 GPa, and another, PET-MAD, annealed them. VASP, in r²SCAN+rVV10 without spin, then relaxed each glass's atoms and volume at 0 K. The melts were cooled under a load, which was chosen to bring six trial glasses near their measured densities. So fast a quench leaves more disorder than a real glass has, and the composition may really crystallise or unmix.", "cell": "Number 3 of 6. One cell's values scatter about the glass's.", "atoms_in_the_cell": {"As": 30, "Ge": 16, "Se": 52}, "structure": {"method": "A learned potential's quench, last relaxed in r²SCAN+rVV10 by our DFT code.", "cubic_cell_side_angstrom": 14.245, "positions_angstrom": {"As": [[13.64, 9.98, 10.86], [3.29, 14.05, 0.48], [3.35, 13.9, 9.2], [14.23, 13.87, 10.55], [1.43, 2.98, 7.0], [5.06, 13.61, 2.21], [2.69, 7.89, 10.62], [2.12, 6.71, 5.33], [8.01, 6.44, 10.72], [4.46, 11.36, 2.96], [1.18, 11.68, 10.72], [7.3, 9.22, 3.74], [4.17, 0.57, 4.14], [6.03, 5.37, 9.7], [13.63, 4.14, 6.29], [0.26, 6.36, 6.99], [7.15, 2.49, 10.42], [2.34, 4.08, 4.89], [9.15, 10.31, 4.95], [3.25, 13.14, 5.72], [0.65, 8.5, 9.24], [6.15, 3.93, 3.46], [12.3, 12.38, 13.51], [9.93, 11.53, 13.64], [9.57, 2.7, 5.8], [6.26, 9.68, 10.69], [6.7, 8.91, 8.38], [7.17, 13.92, 12.53], [4.02, 12.06, 13.44], [10.22, 5.11, 6.03]], "Ge": [[0.57, 4.79, 10.33], [10.16, 8.58, 1.81], [13.7, 11.82, 7.74], [0.94, 6.66, 13.65], [11.78, 8.73, 14.16], [0.86, 6.62, 3.19], [9.1, 2.91, 13.26], [6.54, 0.47, 9.12], [0.74, 2.92, 3.15], [6.05, 2.62, 14.2], [14.1, 9.33, 5.17], [12.24, 3.55, 8.19], [14.17, 0.25, 1.65], [9.34, 3.7, 2.19], [7.95, 6.88, 3.85], [6.98, 13.18, 5.89]], "Se": [[0.83, 2.31, 0.85], [12.68, 7.77, 6.25], [10.62, 5.27, 8.39], [1.67, 4.71, 12.45], [13.49, 6.7, 10.23], [7.2, 3.68, 8.33], [5.27, 7.01, 8.14], [10.94, 3.5, 0.3], [10.82, 2.54, 3.7], [14.14, 0.82, 3.98], [10.95, 10.15, 3.42], [4.75, 1.58, 12.67], [4.65, 3.86, 5.39], [2.1, 9.11, 5.85], [5.14, 11.8, 6.45], [13.5, 4.87, 3.09], [6.37, 7.69, 11.99], [13.34, 10.48, 0.33], [6.09, 6.13, 2.56], [7.9, 9.25, 1.43], [2.36, 4.47, 8.74], [12.11, 10.79, 9.17], [10.32, 9.45, 12.41], [6.33, 1.03, 5.06], [6.44, 12.04, 13.79], [8.26, 13.7, 7.83], [7.35, 4.51, 13.53], [1.82, 8.67, 12.75], [9.5, 2.29, 11.01], [8.0, 1.12, 0.34], [12.8, 6.58, 14.01], [3.84, 10.32, 0.87], [13.18, 3.04, 10.32], [13.86, 14.14, 8.19], [5.35, 13.01, 10.33], [8.47, 12.49, 4.19], [2.05, 0.87, 10.82], [7.9, 5.82, 5.97], [9.35, 12.98, 11.85], [4.64, 3.03, 1.81], [1.63, 11.11, 8.41], [3.89, 9.96, 10.33], [10.12, 6.41, 2.9], [8.76, 7.96, 9.04], [11.92, 13.84, 1.16], [2.34, 6.34, 1.34], [2.31, 11.94, 3.92], [11.08, 1.64, 7.32], [1.26, 12.71, 0.88], [14.11, 8.75, 2.86], [13.29, 11.59, 5.42], [4.59, 1.44, 8.17]]}}, "density": {"method": "The volume that VASP's r²SCAN+rVV10 gave after the learned potential's quench.", "known_error": "It was about 4% under the measured density in 32 chalcogenide glasses and films.", "g_per_cm3": 4.32}, "thermal_conductivity": {"method": "Calculated by the harmonic theory of Allen and Feldman, in r²SCAN+rVV10 without spin, by our plane-wave PAW DFT code. That relaxed the cell's atoms again at its volume, to 0.003 eV/Å, and found its force constants by perturbation theory, at 300 eV and Γ. They were interpolated to 4×4×4 wavevectors, with the long-ranged forces of the Born charges. A mode's diffusivity sums its couplings to the others by the heat flux, and we gave that sum's delta function a Gaussian's standard deviation of 0.43 meV, which is four spacings of the lower half of the modes. The modes have Bose–Einstein statistics, and the structure is frozen at every temperature. Anharmonicity, the long free paths of sound waves, any electrons' heat and a film's interfaces are left out.", "known_error": "It usually reads low, and it failed its check on changes. For about 35 chalcogenide glasses and films at room temperature, it gave a median of about 0.75 of the measured value, and 0.6 to 1.15 for eight in ten. Most bulk selenides read about 0.7, as did Ge₂Sb₂Te₅, the best-measured film, while one laboratory's films and two Te-rich glasses mostly read high. It followed the changes among bulk Ge–Ga–Se glasses, but among like tellurides it did worse than assuming none. Other temperatures are unchecked, and many such glasses soften or crystallise below 600 K.", "at_300_k_w_per_m_k": 0.141, "along_x_y_and_z_at_300_k_w_per_m_k": [0.122, 0.146, 0.156], "by_temperature_w_per_m_k": {"100 K": 0.126, "150 K": 0.135, "200 K": 0.138, "250 K": 0.14, "300 K": 0.141, "400 K": 0.142, "500 K": 0.143, "600 K": 0.143}}, "dielectric_response": {"method": "Perturbation theory in r²SCAN+rVV10 by our DFT code, on one shifted k-point, with the ions' part from the harmonic modes at Γ. One soft mode can dominate that part in a cell.", "known_error": "These weren't checked against measurements, and defect levels in a quenched cell's gap can inflate them. In 99 chalcogenide cells the electronic constant was a median 6% above that of a method in VASP, and the static one 9%.", "electronic_dielectric_constant": 7.56, "static_dielectric_constant": 11.1, "mean_born_charges_e": {"As": 0.94, "Ge": 2.29, "Se": -1.25}}, "run_times": ["r²SCAN+rVV10 relaxation, perturbation theory with a field and Allen–Feldman sums in our DFT code (98 atoms): 1,106 s on 16 vCPUs (AMD EPYC)."]}